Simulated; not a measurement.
{"formula": "BaCa2MgPt", "space_group": "P4/mmm", "property": "plasma frequency and Fermi velocity", "method": {"name": "r²SCAN", "program": "The DFT code and BoltzTraP2 26.3.1", "known_error": "In our tests on 28 metals, its plasma frequencies missed the measured ones by 13% in the median and were mostly too high, most of all in the magnets Fe and FeSn, at 1.7 and 2.6 times the measured."}, "notes": ["BoltzTraP2 interpolated the bands from 295 irreducible k-points. The sums over the Fermi surface are at 300 K, without spin–orbit coupling. The plasma frequency is Drude's, unscreened. All electrons are taken to have one mean free path λ, which isn't calculated. Correlations that make electrons heavier are left out.", "These are the figures of the magnetic order that is given, and can change much with that order.", "The remaining notes are on the crystal's structure and ground state.", "r²SCAN can give a metal moments that are too large, or that the real one lacks, and can choose the wrong order."], "values": {"plasma_frequency_eV": 3.11, "rms_fermi_velocity_1e5_m_per_s": 5.33, "resistivity_times_mean_free_path_1e-16_ohm_m2": 28.2, "lowest_plasma_frequency_eV": 2.91, "highest_plasma_frequency_eV": 3.48, "resistivity_times_mean_free_path_along_best_axis_1e-16_ohm_m2": 23.7, "resistivity_times_mean_free_path_along_worst_axis_1e-16_ohm_m2": 31.1, "spin_polarisation_of_current_percent": 13}, "structure": {"cell": {"a": 5.628, "c": 5.373}, "sites": [["Ba", "1a", 0, 0, 0], ["Ca", "2e", 0, 0.5, 0.5], ["Mg", "1c", 0.5, 0.5, 0], ["Pt", "1d", 0.5, 0.5, 0.5]], "relaxed_in": "r²SCAN", "starting_structure": "a calculated one from the Alexandria database"}, "ground_state": {"method": "r²SCAN", "program": "dft", "energy_above_hull_meV_per_atom": 81, "magnetic_order": "ferromagnetic"}, "notes_on_the_results": {"notes": ["The plasma frequency is 2.91 eV in the ab plane and 3.48 along c, with a root mean square of 3.11.", "The resistivity times λ is 31.1 × 10⁻¹⁶ Ω m² in the ab plane and 23.7 along c, with a harmonic mean of 28.2.", "The mean plasma frequency is 2.33 eV for the majority spin and 2.06 eV for the minority spin, which add in squares. In these sums the two spins have 0.26 and 0.19 states per eV and atom, with root-mean-square velocities of 5.27 and 5.43 × 10⁵ m/s. With one relaxation time, the current's spin polarisation is 13%, in favour of the majority spin."]}, "run_times": {"this_property": ["r²SCAN single point with band energies (5 atoms, 500 k-points, bands at 54 k-points, spin-polarised): 25 s on 4 vCPUs (AMD EPYC).", "r²SCAN single point with band energies, 4 runs (5 atoms, 500 k-points, spin-polarised): from 13 s (bands at 128 k-points) to 21 s (bands at 320 k-points) on 16 vCPUs (AMD EPYC), summing to 72 s.", "BoltzTraP2, band interpolation and Boltzmann transport, 3 runs (5 atoms, 9 bands): from 6 s (54 irreducible k-points) to 8 s (295 irreducible k-points) on 4 vCPUs (Intel Xeon), summing to 20 s.", "Together these used 22 vCPU-minutes."]}}